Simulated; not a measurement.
{"material": "amorphous AlN", "defect": "Mo in place of Al", "method": "These results are calculated by density functional theory, in the hybrid HSE06 unless a key names another functional. The film is modelled by 6 periodic cells, with no surface, which were chosen from 12 for a low energy and a wide gap. First the learned potential PET-MAD-S 1.6 quenched them from the melt at about 100 K/ps, with springs to keep hot anions from pairing. r²SCAN then aged each by keeping whichever of over 100 local disturbances lowered it, and r²SCAN+rVV10 relaxed it to zero stress. Plain r²SCAN then relaxed its atoms once more. Each site is a random Al atom of a cell. The film only relaxes about the defect, and isn't melted or annealed with it, so an impurity that was there during growth may be bonded otherwise. Our plane-wave PAW DFT code relaxed each charge at fixed volume and spin, first in r²SCAN (500 eV) from distorted starts and from the neighbouring charges' structures, and then in HSE06 (450 eV) from the best of those, at the k-point (¼, ¼, ¼), with Γ too for the band edges. Spin–orbit coupling and zero-point motion are left out. Charged cells have Kumagai and Oba's correction, and vertical levels that of Gake et al., both in our own code, with the film's dielectric constants from perturbation theory in r²SCAN, at Γ in one to three of its cells.", "known_error": "In our tests, mostly on vacancies, H and main-group guests in oxides and nitrides, a site's thermodynamic level in HSE06 moved by 0.05 eV in VASP at the same structures (root mean square), by 0.2 in a cell four times as large, and by 0.2 with 60% more starts, which moved a mean of six sites by 0.1. Most hardly moved, and a few by 1 eV or more. Those starts moved HSE06's vertical levels by 0.4 eV, and formation energies in both HSE06 and r²SCAN by 0.2, apart from two sites in Si₃N₄. Where we compared them, HSE06's gaps of such cells lay from about 1.5 eV under measured ones (SiO₂ and AlN) to about 1 over (Nb₂O₅), so whether a level near an edge is in a real film's gap isn't settled.", "check_against_measurements": "We found no measured level of an identified defect in an amorphous nitride. In HSE06, eleven vertical levels in amorphous oxides were 0.9 eV from measured absorption, photoemission and detrapping energies (root mean square), which misses our bar of 0.6, though an absorption also has the attraction that these leave out. The error in a change was 1.2 eV, against 2.1 for predicting none. HSE06's thermodynamic levels in two silicate glasses failed against redox potentials in melts: under 80% of pairs were in order, and changes were worse than predicting none. A melt compensates each charge and these cells don't, and the errors follow the defect's charge, by about 1 eV for each unit.", "definitions": "A level is the Fermi level at which two relaxed charges are equal in energy, whatever barrier lies between them. A vertical level keeps the atoms of its first charge, and has no attraction between electron and hole. Each method's edges are its own highest filled and lowest empty levels of the same cell with nothing added. They can be tail states, and they and the film's own traps can lie on the miscoordinated atoms that a fast quench leaves. U is the level at which a charge gains an electron less that at which it loses one. It is given only at sites where every carrier is on or beside the defect, and the spin on the Mo changes in both steps with no bond between anions made or broken, so its mean needn't be the difference of the mean levels. A carrier counts as spread if under about half of it lies in a sphere of 15 atoms' volume. So small a cell can't hold a shallow, hydrogen-like state. A state with no unpaired electron is spin-restricted. Each method has its own state of each charge, which is the lowest that it found, except that one with a spread carrier has to be 0.7 eV lower to count, and one with a carrier trapped elsewhere 0.5 eV. Charges that weren't tried can be lower, as the film itself can trap further carriers. A bond is any contact within 0.45 Å of the covalent radii's sum that no third atom bridges at over 80°. Formation energies have the Fermi level at the method's own valence edge, and exchange atoms with bcc Mo and fcc Al. They leave out what the glass itself gained, where undoing the defect shows a gain. If the Mo held all the change, its formal valence would be the charge plus 3.", "charges_tried": ["+3", "+2", "+1", "0", "−1"], "sites": 6, "levels": [{"charges": "+3/+2", "above_valence_edge_in_hse06_ev": {"mean": 0.26, "standard_deviation": 0.19, "sites": 6}, "below_conduction_edge_in_hse06_ev": {"mean": 3.26, "standard_deviation": 0.19, "sites": 6}, "above_valence_edge_by_site_in_hse06_ev": [0.45, 0.17, 0.28, 0.27, 0.44, -0.06], "above_valence_edge_in_r2scan_ev": {"mean": -0.15, "standard_deviation": 0.18, "sites": 6}, "notes_on_hse06": ["At 1 of the 6 sites it lies below the valence edge, so charge +3 is at best metastable."]}, {"charges": "+2/+1", "above_valence_edge_in_hse06_ev": {"mean": 1.11, "standard_deviation": 0.21, "sites": 6}, "below_conduction_edge_in_hse06_ev": {"mean": 2.41, "standard_deviation": 0.24, "sites": 6}, "above_valence_edge_by_site_in_hse06_ev": [1.27, 0.97, 1.17, 1.08, 1.37, 0.78], "above_valence_edge_in_r2scan_ev": {"mean": 0.64, "standard_deviation": 0.22, "sites": 6}}, {"charges": "+1/0", "above_valence_edge_in_hse06_ev": {"mean": 2.15, "standard_deviation": 0.42, "sites": 6}, "below_conduction_edge_in_hse06_ev": {"mean": 1.37, "standard_deviation": 0.43, "sites": 6}, "above_valence_edge_by_site_in_hse06_ev": [2.22, 1.83, 2.56, 2.46, 2.35, 1.45], "above_valence_edge_in_r2scan_ev": {"mean": 1.58, "standard_deviation": 0.41, "sites": 6}}, {"charges": "0/−1", "above_valence_edge_in_hse06_ev": {"mean": 2.79, "standard_deviation": 0.39, "sites": 6}, "below_conduction_edge_in_hse06_ev": {"mean": 0.73, "standard_deviation": 0.37, "sites": 6}, "above_valence_edge_by_site_in_hse06_ev": [2.92, 2.15, 3.13, 3.19, 2.51, 2.82], "above_valence_edge_in_r2scan_ev": {"mean": 2.21, "standard_deviation": 0.33, "sites": 6}}], "vertical_levels": [{"from_charge": "+3", "to_charge": "+2", "above_valence_edge_in_hse06_ev": {"mean": 1.08, "standard_deviation": 0.23, "sites": 6}, "below_conduction_edge_in_hse06_ev": {"mean": 2.44, "standard_deviation": 0.23, "sites": 6}, "above_valence_edge_by_site_in_hse06_ev": [1.23, 1.09, 1.06, 1.17, 1.26, 0.64]}, {"from_charge": "+2", "to_charge": "+3", "above_valence_edge_in_hse06_ev": {"mean": -0.48, "standard_deviation": 0.16, "sites": 5}, "below_conduction_edge_in_hse06_ev": {"mean": 4.01, "standard_deviation": 0.18, "sites": 5}, "above_valence_edge_by_site_in_hse06_ev": [-0.28, -0.69, -0.48, -0.57, -0.38, null], "notes_on_hse06": ["At 5 of the 6 sites it lies within the valence band.", "At 1 of the 6 sites there is no value, as a carrier lay away from the defect, the orbital nearest the gap wasn't the defect's, the changed state wasn't found on it, or a calculation failed. The mean leaves such sites out."]}, {"from_charge": "+2", "to_charge": "+1", "above_valence_edge_in_hse06_ev": {"mean": 2.02, "standard_deviation": 0.17, "sites": 6}, "below_conduction_edge_in_hse06_ev": {"mean": 1.49, "standard_deviation": 0.19, "sites": 6}, "above_valence_edge_by_site_in_hse06_ev": [2.22, 1.78, 1.93, 1.93, 2.2, 2.07]}, {"from_charge": "+1", "to_charge": "+2", "above_valence_edge_in_hse06_ev": {"mean": 0.22, "standard_deviation": 0.29, "sites": 6}, "below_conduction_edge_in_hse06_ev": {"mean": 3.29, "standard_deviation": 0.35, "sites": 6}, "above_valence_edge_by_site_in_hse06_ev": [0.13, 0.18, 0.42, 0.29, 0.58, -0.26], "notes_on_hse06": ["At 1 of the 6 sites it lies within the valence band."]}, {"from_charge": "+1", "to_charge": "0", "above_valence_edge_in_hse06_ev": {"mean": 3.01, "standard_deviation": 0.56, "sites": 4}, "below_conduction_edge_in_hse06_ev": {"mean": 0.54, "standard_deviation": 0.58, "sites": 4}, "above_valence_edge_by_site_in_hse06_ev": [2.98, null, 3.54, 3.29, null, 2.24], "notes_on_hse06": ["At 2 of the 6 sites there is no value, as a carrier lay away from the defect, the orbital nearest the gap wasn't the defect's, the changed state wasn't found on it, or a calculation failed. The mean leaves such sites out.", "At 1 of the 6 sites it lies within the conduction band."]}, {"from_charge": "0", "to_charge": "+1", "above_valence_edge_in_hse06_ev": {"mean": 0.99, "standard_deviation": 0.34, "sites": 6}, "below_conduction_edge_in_hse06_ev": {"mean": 2.53, "standard_deviation": 0.31, "sites": 6}, "above_valence_edge_by_site_in_hse06_ev": [1.05, 0.76, 1.27, 1.49, 0.69, 0.67]}, {"from_charge": "0", "to_charge": "−1", "above_valence_edge_in_hse06_ev": {"mean": 3.44, "standard_deviation": 0.45, "sites": 5}, "below_conduction_edge_in_hse06_ev": {"mean": 0.06, "standard_deviation": 0.4, "sites": 5}, "above_valence_edge_by_site_in_hse06_ev": [3.85, 2.98, 3.81, null, 2.93, 3.64], "notes_on_hse06": ["At 3 of the 6 sites it lies within the conduction band.", "At 1 of the 6 sites there is no value, as a carrier lay away from the defect, the orbital nearest the gap wasn't the defect's, the changed state wasn't found on it, or a calculation failed. The mean leaves such sites out."]}, {"from_charge": "−1", "to_charge": "0", "above_valence_edge_in_hse06_ev": {"mean": 1.82, "standard_deviation": 0.24, "sites": 6}, "below_conduction_edge_in_hse06_ev": {"mean": 1.7, "standard_deviation": 0.24, "sites": 6}, "above_valence_edge_by_site_in_hse06_ev": [2.0, 1.37, 2.02, 1.89, 1.79, 1.85]}], "u_by_charge_in_hse06_ev": {"+2": {"mean": 0.85, "standard_deviation": 0.05, "sites": 6}, "+1": {"mean": 1.04, "standard_deviation": 0.29, "sites": 6}, "0": {"mean": 0.64, "standard_deviation": 0.42, "sites": 6}}, "states_in_hse06": [{"charge": "+3", "sites_where_it_is_the_lowest_of_the_charges_tried_somewhere_in_the_gap": 5, "sites_by_unpaired_electrons": {"0": 6}, "bonds_of_the_added_Mo": {"N": {"mean_number": 4.7, "mean_length_angstrom": 1.95}}, "formation_energy_in_r2scan_ev": {"mean": 1.89, "standard_deviation": 0.97, "sites": 6}}, {"charge": "+2", "sites_by_where_its_carriers_lie": {"on or beside the defect": 6}, "sites_where_it_is_the_lowest_of_the_charges_tried_somewhere_in_the_gap": 6, "sites_by_unpaired_electrons": {"1": 6}, "sites_by_element_with_most_spin": {"Mo": 6}, "spin_on_the_added_Mo_where_the_state_has_unpaired_electrons": {"mean": 0.79, "standard_deviation": 0.03, "sites": 6}, "bonds_of_the_added_Mo": {"N": {"mean_number": 4.7, "mean_length_angstrom": 2.01}}, "formation_energy_in_r2scan_ev": {"mean": 1.74, "standard_deviation": 0.81, "sites": 6}}, {"charge": "+1", "sites_by_where_its_carriers_lie": {"on or beside the defect": 6}, "sites_where_it_is_the_lowest_of_the_charges_tried_somewhere_in_the_gap": 6, "sites_by_unpaired_electrons": {"2": 6}, "sites_by_element_with_most_spin": {"Mo": 6}, "spin_on_the_added_Mo_where_the_state_has_unpaired_electrons": {"mean": 1.56, "standard_deviation": 0.03, "sites": 6}, "bonds_of_the_added_Mo": {"N": {"mean_number": 4.7, "mean_length_angstrom": 2.07}}, "formation_energy_in_r2scan_ev": {"mean": 2.38, "standard_deviation": 0.67, "sites": 6}}, {"charge": "0", "sites_by_where_its_carriers_lie": {"on or beside the defect": 6}, "sites_where_it_is_the_lowest_of_the_charges_tried_somewhere_in_the_gap": 6, "sites_by_unpaired_electrons": {"3": 4, "1": 2}, "sites_by_element_with_most_spin": {"Mo": 6}, "spin_on_the_added_Mo_where_the_state_has_unpaired_electrons": {"mean": 1.87, "standard_deviation": 0.68, "sites": 6}, "bonds_of_the_added_Mo": {"N": {"mean_number": 4.7, "mean_length_angstrom": 2.14}, "Al": {"mean_number": 0.2, "mean_length_angstrom": 2.87}}, "formation_energy_in_r2scan_ev": {"mean": 3.95, "standard_deviation": 0.73, "sites": 6}}, {"charge": "−1", "sites_by_where_its_carriers_lie": {"on or beside the defect": 6}, "sites_where_it_is_the_lowest_of_the_charges_tried_somewhere_in_the_gap": 6, "sites_by_unpaired_electrons": {"2": 4, "0": 2}, "sites_by_element_with_most_spin": {"Mo": 4}, "spin_on_the_added_Mo_where_the_state_has_unpaired_electrons": {"mean": 1.62, "standard_deviation": 0.1, "sites": 4}, "bonds_of_the_added_Mo": {"N": {"mean_number": 4.5, "mean_length_angstrom": 2.16}, "Al": {"mean_number": 1.2, "mean_length_angstrom": 2.6}}, "formation_energy_in_r2scan_ev": {"mean": 6.17, "standard_deviation": 0.85, "sites": 6}}], "film": {"cells": 6, "atoms_in_a_cell": {"Al": 54, "N": 54}, "atoms_of_all_its_cells_by_number_of_bonds_in_r2scan": {"Al": {"3": 6, "4": 301, "5": 17}, "N": {"3": 14, "4": 291, "5": 19}}, "density_in_r2scan_rvv10_g_per_cm3": 3.12, "static_dielectric_constant_in_r2scan": 9.81, "electronic_dielectric_constant_in_r2scan": 4.37, "gap_in_hse06_ev": 3.52, "gap_in_r2scan_ev": 2.77, "cells_found_to_trap_one_hole_stably_with_nothing_added_in_hse06": "6 of 6", "level_of_that_hole_above_valence_edge_in_hse06_ev": {"mean": 0.6, "standard_deviation": 0.09, "sites": 6}, "cells_found_to_trap_one_electron_stably_with_nothing_added_in_hse06": "5 of 6", "level_of_that_electron_above_valence_edge_in_hse06_ev": {"mean": 3.32, "standard_deviation": 0.23, "sites": 6}}, "run_times": ["a batch of r²SCAN relaxations in our DFT code, 142 runs (108 atoms): 9 to 550 s each on 16 vCPUs (AMD EPYC, Intel Xeon).", "a batch of r²SCAN single points in our DFT code, 6 runs (108 atoms): 7 to 10 s each on 16 vCPUs (AMD EPYC).", "a batch of HSE06 relaxations in our DFT code, 44 runs (108 atoms): 34 to 597 s each on 16 vCPUs (AMD EPYC).", "a batch of HSE06 single points in our DFT code, 12 runs (108 atoms): 16 to 985 s each on 16 vCPUs (AMD EPYC)."]}